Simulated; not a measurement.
{"formula": "SbAsTe3", "space_group": "Pnma", "property": "refractive index and optical absorption", "method": {"name": "r²SCAN+rVV10 by independent particles, moved to HSE06's gap, without excitons, local fields, phonons or spin–orbit coupling", "program": "dft", "known_error": "In our tests on 54 crystals with direct gaps over 1.2 eV, it missed the refractive index measured below the gap by 3% on average, while Abbe numbers were about a quarter too high, and absorption near the edge was often only half the measured."}, "notes": ["Local fields would lower the index and the absorption most for light polarised perpendicular to its chains. If p, d or f levels of Sb and Te form a band edge, spin–orbit coupling mixes them, which can shrink the spread between polarisations.", "Coordinates of k are in the reciprocal axes of the conventional cell.", "The remaining notes are on the crystal's structure and ground state.", "Without spin–orbit coupling, a narrow gap in r²SCAN+rVV10 of a compound of Sb, Te, Hg or Tl can be too wide as well as too narrow.", "With spin–orbit coupling a gap in r²SCAN+rVV10 is usually too narrow, so it needn't be nearer the real one than the gap without."], "caution": "Some of these results are doubtful; see the notes after them.", "structure": {"cell": {"a": 10.208, "b": 4.133, "c": 15}, "sites": [["Sb", "4c", 0.0382, 0.25, 0.1331], ["As", "4c", 0.1446, 0.25, 0.5488], ["Te", "4c", 0.0082, 0.25, 0.3818], ["Te", "4c", 0.1729, 0.25, 0.9683], ["Te", "4c", 0.2939, 0.25, 0.7107]], "relaxed_in": "r²SCAN+rVV10", "starting_structure": "a calculated one from the Alexandria database"}, "values": {"refractive_index_at_long_wavelengths": 5.16, "electronic_permittivity": 26.6, "refractive_index_at_589_nm": 5.46, "refractive_index_at_589_nm_by_polarisation": {"along a": 5.1, "along b": 5.24, "along c": 6.2}, "birefringence_at_long_wavelengths": 0.68, "birefringence_at_589_nm": 1.101, "abbe_number": null, "onset_of_direct_absorption_at_1_per_μm_eV": 0.96, "onset_above_band_gap_eV": 0.15, "onset_of_direct_absorption_at_10_per_μm_eV": 1.2, "direct_absorption_at_589_nm_per_μm": 76, "efficiency_of_an_ideal_solar_cell_0.5_μm_thick_by_direct_absorption_percent": 24.4}, "ground_state": {"method": "r²SCAN+rVV10", "program": "dft", "energy_above_hull_meV_per_atom": 11, "magnetic_order": "none"}, "notes_on_the_results": {"notes": ["Every transition is moved up by 0.22 eV, which makes the least direct gap 0.91 eV, as in HSE06. The band gap in HSE06 is 0.81 eV, and without phonons nothing is absorbed between the two.", "The transition across r²SCAN+rVV10's least direct gap, at a point near k = (0.42, 0, 0), is allowed: its Kane energy 2|p|²/m is 1.29 eV, as a mean over polarisations (2.9 along a, 0.00 along b and 0.99 along c). That is summed over the 2 transitions within about 0.03 eV of the lowest.", "Some polarisation reaches 1 per μm at 0.94 eV, and at 1.10 eV all of them do, a spread of 0.16 eV. By axis, it is first reached at 0.94 eV along a, 1.10 eV along b and 0.96 eV along c.", "Up to 8 eV, the mean ε₂, smoothed, has a peak of 41 at 2.3 eV.", "Light of 589 nm lies above the direct gap, so the index there is the real part of a complex one, which we haven't tested and which can change fast with the wavelength. The mean index doesn't rise from 656 nm to 486, where it is 6.06 and 4.27, so it has no Abbe number.", "Sunlight (AM1.5G) offers 53.7 mA/cm² above the band gap of 0.81 eV, of which a film 500 nm thick on a mirror, with no reflection at its front, absorbs 50.3 by direct transitions. With only the radiative loss of a perfect absorber with that gap, a film's efficiency would be 24.4%.", "Spin–orbit coupling, which is left out, narrows the least direct gap by 0.19 eV, and may move the onsets by as much.", "The onsets share the error of HSE06's gap. In our tests on 27 semiconductors to which it gave under 1 eV, HSE06 missed the measured gap by 0.2 eV on average.", "The remaining notes are on the crystal's structure and ground state.", "The ground state's band edges weren't searched for again with spin–orbit coupling, so its gap with that may be too wide."]}, "run_times": {"this_property": ["HSE06 single point with band energies (20 atoms, 24 k-points, bands at 8 k-points): 74 s on 32 vCPUs (AMD EPYC).", "r²SCAN+rVV10 single point with independent-particle optics, 2 runs (20 atoms, 60 k-points): 35 s (1 k-point for the optics, 33 empty bands) and 15 min (110 empty bands) on 16 vCPUs (AMD EPYC).", "Together these used 4.8 vCPU-hours."]}}